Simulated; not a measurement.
{"formula": "NbMo", "space_group": "Cmmm", "property": "electric field gradients and quadrupole couplings", "method": {"name": "r²SCAN", "program": "dft", "known_error": "In our tests on 74 crystals, 83 quadrupole couplings of various elements lay typically 10% from the measured ones, and within 25% four times in five, though small ones can be far off."}, "notes": ["The gradients are for atoms at rest. Vzz is the tensor's principal value of largest size. A coupling is the size of eQVzz/h, for the isotope's tabulated quadrupole moment Q (Stone, IAEA, INDC(NDS)-0833, 2021)."], "caution": "Some of these results are doubtful; see the notes after them.", "structure": {"cell": {"a": 3.22, "b": 4.593, "c": 4.505}, "sites": [["Nb", "2a", 0, 0, 0], ["Mo", "2c", 0.5, 0, 0.5]], "relaxed_in": "r²SCAN", "starting_structure": "a calculated one from the Materials Project"}, "values": {"sites": {"Nb": {"Vzz_1e21_V_per_m2": 2.68, "asymmetry": 0.53, "Vzz_axis": "along b", "isotope": "93Nb", "quadrupole_coupling_size_MHz": 20.8, "highest_NQR_line_MHz": 3.38}, "Mo": {"Vzz_1e21_V_per_m2": -2.52, "asymmetry": 0.33, "isotope": "95Mo", "quadrupole_coupling_size_MHz": 1.34, "highest_NQR_line_MHz": 0.394}}}, "ground_state": {"method": "r²SCAN", "program": "dft", "energy_above_hull_meV_per_atom": 49, "magnetic_order": "none"}, "notes_on_the_results": {"notes": ["By Löwdin's projections, Nb's d orbitals hold 4.34 electrons, and dxy + dx²−y² − (dxz + dyz)/2 − dz² is −0.05, with z along the axis of Vzz. These counts move charge from anions to cations, so they compare only between sites with like neighbours, and to about 0.03 electron. A positive imbalance makes Vzz more positive, but uneven p orbitals, which aren't counted, often outweigh it.", "At Mo, a coarser mesh of k-points may change the gradient by up to a quarter, or by 0.04 × 10²¹ V/m² where it is small.", "The remaining notes are on the crystal's structure and ground state.", "The crystal lies 49 meV per atom above another structure of this formula, one from OQMD in space group Pm-3m."]}, "run_times": {"this_property": ["r²SCAN single point with electric field gradients (2 atoms, 29,952 k-points): 12 s on 16 vCPUs (AMD EPYC).", "r²SCAN single point with electric field gradients (2 atoms, 11,250 k-points): 18 s on 4 vCPUs (AMD EPYC).", "r²SCAN single point (2 atoms, 6,912 k-points): 16 s on 4 vCPUs (AMD EPYC).", "Together these used 5.5 vCPU-minutes."]}}